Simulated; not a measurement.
{"property": "capture of carriers at a defect's level", "host": "monoclinic HfO₂", "formula": "HfO2", "space_group": "P2_1/c", "defect": "Si on a site of Hf next to a vacancy of Hf", "symbol": "Si_Hf–v_Hf", "level": "(-1/-2)", "method": "Every value is calculated by DFT, and not measured, in our plane-wave PAW DFT code. Each is under its method's name: the screened hybrid HSE06; DD-r²SCAN, which is r²SCAN with a share of 1/ε∞ = 0.22 of unscreened exact exchange; the middle-range hybrid HISS; or plain r²SCAN, whose gap is too narrow. The cell has 144 sites, on r²SCAN's lattice, with one mean-value k-point and smooth cutoffs centred on 510 eV (HSE06 and HISS) and 540 eV (DD-r²SCAN and r²SCAN). Each charge's start came from a search of many sites, shapes and spins in r²SCAN and HSE06, on an earlier build. HSE06 relaxed those starts. To find two states that a downhill path joins, one charge's structure is then given the other charge and relaxed. Each method relaxed both states at those spins, and followed each along the line through the minima, with closed shells kept unpolarised. Lower electronic states were searched for at both minima's structures, and not at the other points. The points take a looser SCF tolerance than the default, which moved a test's energy by under 0.2 meV. Where the carrier leaves its orbital on the defect, the difference of the two curves is extended as a straight line. Levels have Kumagai and Oba's correction (Phys. Rev. B 89, 195205), and count from that method's own band edges. The ions beyond the cell are added, as a second vibration that a point charge displaces, to the relaxation energies, Huang–Rhys factors, light, barriers and cross-sections. Cross-sections follow Alkauskas, Yan and Van de Walle (Phys. Rev. B 90, 075202), on each method's anharmonic curves. All take HSE06's electron–phonon coupling with the bands within 26 meV of the edge, uncorrected for the cell's charge, and a point charge's Sommerfeld factor at HSE06's harmonic mean mass. That analysis is by our own code. There is no spin–orbit coupling, dispersion term, vibrational entropy or narrowing of the gap by vibrations.", "lab_check": {"result": "This kind missed most of the marks that were set before it was compared with measurements. Only its levels passed. The figures are HSE06's, mostly for Si, Ge and GaN, and no gate oxide or silicon nitride was checked.", "levels": "Passed in HSE06 and DD-r²SCAN, and missed in the other two. 55 of 57 were found, and missed by 0.13 eV on average (10% of the gap), and by up to 0.67. DD-r²SCAN's missed by 0.13, HISS's by 0.18 and r²SCAN's by 0.28. Differences within a host missed by 0.14 eV, which is 90% of their mean size, though those over 0.2 eV had the right sign in 93% of pairs. The only three in oxides (Ga₂O₃ and ZnO) were all about 0.4 eV too shallow (34 to 71% of their depth). HSE06's gaps of GaN and AlN are 8% too narrow, and the other hybrids' 5 to 16% too wide. Oxides' gaps may be further off.", "relaxation_energies": "Missed. 20 were too large by 0.17 eV on average (53% of the measured mean), as an offset and not a factor, and the other hybrids' were larger still. In GaN about 0.07 eV of that comes from how the measured ones are defined. Changes within a host were good to 28%, and those over 0.1 eV had the right sign in 96% of pairs. Ten phonon energies were 37% too low, largely as they leave out the ions beyond the cell.", "light": "Missed. All 16 energies were too low, by 0.45 eV on average (17%; DD-r²SCAN's missed by 12% and HISS's by 11%) and by up to 1.3 in ZnO, though changes over 0.2 eV within a host all had the right sign. Ten widths in GaN were within 11% on average, but their order was unreliable.", "cross_sections": "Missed badly. 30 of 44 got a value. The 16 that release under three times their relaxation energy were off by a median factor of 10, and by up to 10⁵. The other 14 were off by a median factor of about 6,000, and by up to 10¹⁰ or more, nearly all too low, as were all 7 at attractive centres.", "barriers": "Missed. The cross-sections' own had a value for only 11, which missed by 0.02 eV on average, or as much as their size. Of the 16 classical barriers on the curves, 8 were under 0.1 eV, and the rest were 0.12 to 2.3 eV. So a high barrier or a small cross-section here doesn't show that the real capture is slow."}, "known_error": "A random sample, of 69 levels of 25 defects, was repeated in HSE06 in a cell about twice as large, at one k-point. In gaps over 2 eV the levels moved by 0.3% of the gap on average, the relaxation energies by 1.5% of their mean and the barriers by 5% of theirs. In narrower gaps those were 1.3%, 7% and 27%, the last mostly in a few cases. Cross-sections typically moved under twofold, but at worst by over 10⁵ (in Ge). By the later, fuller set of those repeats, about one in nine distances between the minima, and one in seven Huang–Rhys factors, moved by 10% or more. Searching 26 crossings in all coordinates changed their barriers by about 20% of their mean, and lowered 5 by over 0.1 eV. In a small cell, VASP's HSE06 repeated 172 sums of the two relaxation energies to 0.3% of their mean in the wider gaps, and to 0.5% in the narrower. In one more it ended in another electronic state, and was 55% higher. A barrier that rests on an extended curve is rough. Searching 61 defects again, with three times the random moves, found a lower state at 7 of their 183 stable charges (4%).", "definitions": "Q is the mass-weighted distance along the straight line from the higher charge's minimum (x = 0) to the lower's (x = 1). A charge's relaxation energy is its energy at the other's structure above its own minimum. Its phonon energy is from the cell's curvature along Q about that minimum, and its Huang–Rhys factor counts the phonons in its relaxation. A barrier on the curves is the least classical energy at which the two states meet, with the carrier at its band's edge. Tunnelling or a crossing off the line can make a real activation energy far lower, and a repulsive centre's field adds to it. Marcus's is (released − λ)²/4λ, for the mean relaxation energy λ, where the two are within twofold. A capture is inverted if it releases more than the final charge's relaxation energy. Light's energies are vertical ones, between the level and that band's edge. They're given where they lie in the gap and both charges keep the carrier on the defect, and don't show that it glows. A width is at half height, for a Gaussian. It takes one vibration along the line for all those in the cell, and so is narrower than they would give wherever soft and stiff ones both take part. A cross-section is for direct capture by many phonons alone, into one final structure, and is the coefficient over √(3kT/m), with the density-of-states mass. It leaves out capture through excited or hydrogen-like states, other vibrations, Auger capture and light, so a real one can be far larger. The carrier is taken to be in its band, though many oxides trap holes by themselves. A host's atom between the sites, with an empty site beside it, has sometimes just swung aside by about 1 Å, with its bonds whole. A small v is a vacancy.", "notes_with_values_in_HSE06_unless_they_name_another_method": ["In this host HSE06 traps a hole with no defect, about 0.11 eV from its band's edge. So a defect binds one only by as much as its level is deeper than that.", "Some of these results are doubtful; see the notes after them."], "band_gap_eV": {"HSE06": 5.72, "DD-r²SCAN": 6.58, "HISS": 6.58, "r²SCAN": 4.59}, "level_above_valence_band_eV": {"HSE06": 1.44, "DD-r²SCAN": 1.96, "HISS": 2.06, "r²SCAN": 0.69}, "distance_between_the_minima_u½Å": {"HSE06": 3.5, "DD-r²SCAN": 3.5, "HISS": 3.47, "r²SCAN": 3.39}, "longest_move_of_an_atom_Å": {"HSE06": 0.33, "DD-r²SCAN": 0.33, "HISS": 0.32, "r²SCAN": 0.33}, "part_of_each_relaxation_energy_from_ions_beyond_the_cell_eV": 0.28, "states": [{"charge": -1, "net_spin_μB": 1, "structure_in_HSE06": "One O lies between the sites, with 1 O at 1.45 Å, 1 Si at 1.80 Å and 2 Hf at 2.31 to 2.83 Å. One Si lies 0.54 Å from a 7-fold site of Hf, with 5 O at 1.64 to 1.82 Å. A 7-fold site of Hf is empty, 3.27 Å from the O and 4.20 Å from the Si. A 3-fold site of O is empty, 1.23 Å from the O and 2.44 Å from the Si. The two empty sites are 2.05 Å apart. Those two atoms are 1.80 Å apart.", "relaxation_is_a_rough_one_from_an_extended_curve_in": "HSE06 and r²SCAN", "relaxation_energy_eV": {"HSE06": 1.43, "DD-r²SCAN": 1.51, "HISS": 1.68, "r²SCAN": 1.11}, "phonon_energy_meV": {"HSE06": 29, "DD-r²SCAN": 30, "HISS": 31, "r²SCAN": 27}, "Huang_Rhys_factor": {"HSE06": 43.0, "DD-r²SCAN": 44.0, "HISS": 48.0, "r²SCAN": 34.0}}, {"charge": -2, "net_spin_μB": 0, "structure_in_HSE06": "One O lies between the sites, with 1 O at 1.45 Å, 1 Si at 1.80 Å and 2 Hf at 2.32 to 2.83 Å. One Si lies 0.55 Å from a 7-fold site of Hf, with 5 O at 1.64 to 1.82 Å. A 7-fold site of Hf is empty, 3.29 Å from the O and 4.21 Å from the Si. A 3-fold site of O is empty, 1.24 Å from the O and 2.45 Å from the Si. The two empty sites are 2.05 Å apart. Those two atoms are 1.80 Å apart.", "relaxation_energy_eV": {"HSE06": 1.68, "DD-r²SCAN": 1.73, "HISS": 1.79, "r²SCAN": 1.49}, "phonon_energy_meV": {"HSE06": 32, "DD-r²SCAN": 33, "HISS": 34, "r²SCAN": 30}, "Huang_Rhys_factor": {"HSE06": 47.0, "DD-r²SCAN": 48.0, "HISS": 48.0, "r²SCAN": 44.0}}], "electron_capture": {"reaction": "Si_Hf–v_Hf(-1) + e⁻ → Si_Hf–v_Hf(-2)", "centre": "repulsive", "energy_released_eV": {"HSE06": 4.28, "DD-r²SCAN": 4.62, "HISS": 4.51, "r²SCAN": 3.9}, "Marcus's_barrier_eV": {"HSE06": 1.2, "DD-r²SCAN": 1.38, "HISS": 1.11, "r²SCAN": 1.3}, "emitted_light_eV": {"HSE06": 2.61, "DD-r²SCAN": 2.89, "HISS": 2.72, "r²SCAN": 2.41}, "its_width_at_0_K_eV": {"HSE06": 0.6, "DD-r²SCAN": 0.61, "HISS": 0.62, "r²SCAN": 0.58}, "absorbed_light_that_frees_the_carrier_eV": {"DD-r²SCAN": 6.14, "HISS": 6.2}, "doubts_on_the_cross_section": "The coupling along the line is very weak, as it is where symmetry forbids it, so other vibrations, or a band just past the edge, may carry the capture.", "direct_multiphonon_cross_section_at_300_K_cm²": {"HSE06": "under 1e-24", "DD-r²SCAN": "under 1e-24", "HISS": "under 1e-24", "r²SCAN": "under 1e-24"}, "in_HSE06": {"coupling_eV_per_u½Å": 0.0035, "coupling_taken_at": "Si_Hf–v_Hf(-1)", "Sommerfeld_factor_at_300_K": 0.009}}, "hole_capture": {"reaction": "Si_Hf–v_Hf(-2) + h⁺ → Si_Hf–v_Hf(-1)", "centre": "attractive", "energy_released_eV": {"HSE06": 1.44, "DD-r²SCAN": 1.96, "HISS": 2.06, "r²SCAN": 0.69}, "barrier_rests_on_an_extended_curve_in": "HSE06, DD-r²SCAN, HISS and r²SCAN", "barrier_on_the_curves_eV": {"HSE06": 0.0, "DD-r²SCAN": 0.03, "HISS": 0.03, "r²SCAN": 0.05}, "Marcus's_barrier_eV": {"HSE06": 0.0, "DD-r²SCAN": 0.02, "HISS": 0.02, "r²SCAN": 0.07}, "emitted_light_eV": {"DD-r²SCAN": 0.44, "HISS": 0.38}, "absorbed_light_that_frees_the_carrier_eV": {"HSE06": 3.11, "DD-r²SCAN": 3.69, "HISS": 3.86, "r²SCAN": 2.18}, "doubts_on_the_cross_section": "A value over 1.4e-14 cm² passes what s-wave scattering allows at 300 K, so it only shows that the capture is very fast.", "direct_multiphonon_cross_section_at_300_K_cm²": {"HSE06": 5.4e-13, "DD-r²SCAN": 2.7e-13, "HISS": 2.6e-13, "r²SCAN": 1e-13}, "its_range_among_the_hybrids_in_decades": 0.3, "in_HSE06": {"coupling_eV_per_u½Å": 0.021, "coupling_taken_at": "Si_Hf–v_Hf(-1)", "Sommerfeld_factor_at_300_K": 30.0, "coefficient_at_300_K_cm³_per_s": 3.6e-06, "cross_section_cm²": {"150 K": 1.3e-12, "450 K": 3.1e-13}, "its_activation_energy_near_300_K_eV": -0.03}}, "agreement_between_methods": {"the_level_lies": {"in the gap's lower half": "HSE06, DD-r²SCAN, HISS and r²SCAN"}, "the_lower_barrier_on_the_curves_is": {"the hole's": "HSE06, DD-r²SCAN, HISS and r²SCAN"}, "the_electron's_capture_is": {"inverted": "HSE06, DD-r²SCAN, HISS and r²SCAN"}, "the_hole's_capture_is": {"inverted": "HSE06, DD-r²SCAN and HISS", "not inverted": "r²SCAN"}, "range_of_λ_among_the_hybrids_as_percent_of_its_mean": 11}, "atoms_in_HSE06": {"orbital_that_takes_the_carrier": "By Löwdin's projections at x = 0.5 and one k-point, which can make like atoms differ, it has 70% on O7 (mostly p) and 5% on O13 (mostly p), and 4% on the half of the atoms that is furthest from the defect.", "bonds_and_near_distances_that_change_most_Å_from_-1_to_-2": ["O7–O1 3.482 → 3.759", "O7–Hf3 2.122 → 1.923", "Hf2–O7 2.181 → 1.984", "O9–O7 3.618 → 3.796", "O8–O7 2.804 → 2.964", "Hf2–O14 2.165 → 2.293", "O18–Hf3 2.114 → 2.242", "Hf2–O16 2.214 → 2.330", "O17–Hf3 2.215 → 2.328"], "columns": "atom | place at x = 0, in Å from the defect's middle | move to x = 1, in Å | moments at x = 0 and 1, in μB | Bader charges likewise", "nearest_atoms": ["O1 | -1.01 -0.15 -0.35 | -0.01 -0.01 0.00 | 0.00 0.00 | -0.82 -0.83", "Si1 | -0.95 -1.64 0.64 | 0.00 -0.01 0.00 | 0.00 0.00 | 3.29 3.29", "O3 | 0.57 -2.26 0.64 | 0.00 0.00 0.00 | 0.00 0.00 | -1.54 -1.54", "O4 | -2.01 -2.60 1.58 | 0.00 -0.01 0.00 | 0.00 0.00 | -1.55 -1.55", "O5 | -0.45 -0.62 2.03 | -0.01 -0.01 0.01 | 0.00 0.00 | -1.48 -1.49", "O6 | -1.66 -2.49 -0.80 | 0.00 -0.01 0.00 | 0.00 0.00 | -1.51 -1.51", "O7 | 0.52 2.76 0.81 | 0.14 0.28 -0.10 | 0.83 0.00 | -0.77 -1.27", "Hf1 | -0.51 1.13 -2.21 | -0.01 -0.01 -0.02 | 0.00 0.00 | 2.75 2.74", "O8 | 1.03 2.19 -1.88 | 0.07 -0.12 -0.17 | 0.02 0.00 | -1.27 -1.28", "O9 | 2.55 -0.15 1.51 | -0.01 0.00 0.01 | 0.00 0.00 | -1.34 -1.34", "O10 | 3.06 -0.24 -1.27 | -0.01 -0.01 0.01 | 0.00 0.00 | -1.34 -1.34", "O11 | 3.61 2.68 -1.15 | 0.00 0.01 -0.01 | 0.00 0.00 | -1.36 -1.36", "O12 | 3.07 2.60 1.76 | 0.05 -0.01 0.01 | 0.01 0.00 | -1.35 -1.36", "Hf2 | 1.46 3.56 2.61 | -0.07 -0.05 -0.12 | 0.01 0.00 | 2.76 2.75", "O13 | 0.21 2.05 3.25 | 0.00 -0.04 0.02 | 0.05 0.00 | -1.34 -1.37", "Hf3 | -1.11 4.06 0.43 | 0.12 -0.06 0.03 | 0.01 0.00 | 2.75 2.72", "O14 | 2.08 5.08 4.02 | -0.01 0.00 0.00 | 0.00 0.00 | -1.41 -1.42", "O15 | 0.14 5.47 -0.31 | -0.06 0.14 0.04 | 0.01 0.00 | -1.36 -1.37", "O16 | 2.49 2.55 4.28 | 0.01 -0.02 0.00 | 0.00 0.00 | -1.40 -1.41", "O17 | -2.20 5.08 -1.21 | 0.00 -0.01 -0.01 | 0.00 0.00 | -1.41 -1.42", "O18 | -2.63 5.17 1.40 | -0.01 0.01 0.02 | 0.00 0.00 | -1.41 -1.42"]}, "curves_in_HSE06": {"columns": "x | Q in u½Å | the cell's energy in eV above its own minimum, of Si_Hf–v_Hf(-1) | of Si_Hf–v_Hf(-2). Brackets mark a point that the curve leaves out, as one charge's electrons are changing their state there or before it, and a dash one that wasn't obtained.", "points": ["-1.46 | -5.10 | 2.592 | 7.156", "-1.06 | -3.71 | 1.394 | 5.296", "-0.69 | -2.41 | 0.597 | 3.719", "-0.34 | -1.17 | 0.142 | 2.407", "0.00 | 0.00 | 0.000 | 1.392", "0.25 | 0.87 | 0.078 | 0.799", "0.50 | 1.75 | 0.307 | 0.361", "0.75 | 2.62 | 0.662 | 0.091", "1.00 | 3.50 | (1.019) | 0.000", "1.31 | 4.58 | (1.238) | 0.143", "1.64 | 5.72 | – | 0.599", "1.97 | 6.91 | – | 1.393", "2.34 | 8.18 | – | 2.584"]}, "host_crystal": {"primitive_cell_Å": ["5.1136 0.0000 -0.0068", "0.0000 5.1816 0.0000", "-0.8647 0.0000 5.2237"], "supercell_matrix": [[-1, 2, -1], [1, 2, 1], [2, -1, -1]], "nearest_image_Å": 12.4, "means_over_directions_in_r²SCAN": {"optical_permittivity": 4.55, "static_permittivity": 17.6, "mean_longitudinal_optical_phonon_meV": 83}, "masses_of_one_band_and_valley_in_HSE06": {"electron": {"density_of_states": 1.6, "harmonic_mean": 1.3}, "hole": {"density_of_states": 3.1, "harmonic_mean": 2.7}}}, "notes_on_the_results": {"notes_with_values_in_HSE06_unless_they_name_another_method": ["This Si_Hf–v_Hf(-1) lies 0.24 eV above the lowest that was found at that charge, and so is metastable. The level between the two charges' lowest states is at 1.25 eV from the valence band's edge.", "Si_Hf–v_Hf(-1) is never the lowest charge (a negative U), by at least 0.40 eV: 0 and -2 are equal at 1.65 eV from the valence band's edge.", "This Si_Hf–v_Hf(-2) lies 0.42 eV above the lowest that was found at that charge, and so is metastable. The level between the two charges' lowest states is at 1.25 eV from the valence band's edge.", "In DD-r²SCAN the carrier changes its orbital on the defect between the minima. The curves keep to one orbital, so barriers beyond that change are less sure."]}, "run_times": ["HSE06 relaxation and search for lower electronic states in our DFT code, 4 runs (143 atoms): 32 to 54 s each on one H100.", "HSE06 in our DFT code: both charges' relaxations, the points of both curves, and the searches for lower electronic states (143 atoms): 243 s on one H100.", "HSE06 relaxation of the perfect supercell, and band edges in the primitive cell, in our DFT code (144 atoms): 19 s on one H200.", "HSE06 electron–phonon couplings with the band edges in our DFT code (143 atoms): 163 s on one H100.", "DD-r²SCAN in our DFT code: both charges' relaxations, the points of both curves, and the searches for lower electronic states (143 atoms): 386 s on one H100.", "DD-r²SCAN relaxation of the perfect supercell, and band edges in the primitive cell, in our DFT code (144 atoms): 17 s on one H200.", "HISS in our DFT code: both charges' relaxations, the points of both curves, and the searches for lower electronic states (143 atoms): 378 s on one H100.", "HISS relaxation of the perfect supercell, and band edges in the primitive cell, in our DFT code (144 atoms): 49 s on one H200.", "r²SCAN in our DFT code: both charges' relaxations, the points of both curves, and the searches for lower electronic states (143 atoms): 1,382 s on 32 vCPUs (AMD EPYC 9755).", "r²SCAN relaxation of the perfect supercell, and band edges in the primitive cell, in our DFT code (144 atoms): 20 s on 32 vCPUs (AMD EPYC)."]}